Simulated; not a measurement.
{"formula": "Nb2NiIr5", "space_group": "Amm2", "property": "optical response and colour of a metal", "method": {"name": "r²SCAN", "program": "dft", "known_error": "In our tests on 21 metals, its reflectance near 633 nm missed the measured one by 4 percentage points in the median, but by 19 to 28 in copper, TiN and AuAl₂, and in an earlier test by 38 in VN."}, "notes": ["The spectrum is that of independent particles, without local fields or spin–orbit coupling. The free electrons' damping isn't calculated, but taken as 0.1 eV. The transitions between bands are smeared by 0.1 eV, and their lifetimes, which would smooth peaks and dips, are left out.", "A reflectance is a flat surface's at normal incidence, and the colour is that of its mirror reflection in daylight. They and ε are means over polarisations. The film is free-standing and has that mean ε, and the sunlight is AM1.5G. The sphere is far smaller than the wavelength, and a value for a range is a mean over photon energy.", "The lowest plasmon is taken as the first energy at which ε₁ rises through zero with an ε₂ under 2, or under 5 if that zero is sharp. The strongest peak of energy loss can lie far higher. Over 8 eV ε₁ often grazes zero, so the plasmon can be many eV wide, and another zero could have counted. Its energy hasn't been tested against measurement."], "values": {"unscreened_plasma_energy_of_free_electrons_eV": 3.75, "least_unscreened_plasma_energy_over_polarisations_eV": 3.36, "polarisation_of_plasmon_and_onset": "along b", "lowest_plasmon_eV": 13.99, "interband_onset_eV": null, "reflectance_percent": {"450 nm": 61, "550 nm": 57, "633 nm": 56, "650 nm": 56}, "permittivity_at_633_nm": {"ε1": 17, "ε2": 32}, "interband_ε2": {"0.5 eV": 87, "0.75 eV": 46, "1 eV": 35, "1.25 eV": 29, "1.5 eV": 31, "2 eV": 32, "3 eV": 35, "5 eV": 13}, "colour_CIELAB": {"L*": 80, "a*": 0, "b*": -3, "C*": 3}, "sunlight_absorbed_by_an_opaque_piece_percent": 40, "daylight_through_a_10_nm_film_percent": 12, "width_of_hyperbolic_range_eV": 0.0, "absorption_of_a_small_sphere_in_water_um2_per_um3": {"400 to 700 nm": 6.3, "700 to 1350 nm": 3.4}, "mean_interband_ε2_from_800_to_2500_nm": 40}, "structure": {"cell": {"a": 4.409, "b": 5.527, "c": 9.497}, "sites": [["Nb", "2a", 0, 0, 0], ["Nb", "2b", 0.5, 0, 0.3322], ["Ni", "2a", 0, 0, 0.5001], ["Ir", "2b", 0.5, 0, 0.8274], ["Ir", "4d", 0, 0.2452, 0.7469], ["Ir", "4e", 0.5, 0.2406, 0.5797]], "relaxed_in": "r²SCAN", "starting_structure": "a calculated one from the Open Quantum Materials Database"}, "ground_state": {"method": "r²SCAN", "program": "dft", "energy_above_hull_meV_per_atom": 25, "magnetic_order": "none"}, "notes_on_the_results": {"notes": ["The free electrons' plasma energy is 3.75 eV (3.4 along a, 4.1 along b and 3.7 along c). The plasmon is given for light polarised along b, where the crystal conducts best. That polarisation's ε₁ first rises through zero at 0.90 eV, but with an ε₂ of 28 that is too damped to count as a plasmon. The lowest zero that is sharp, or has little loss, is the plasmon at 13.99 eV.", "Up to 8 eV, the mean ε₂ of the transitions between bands has a local peak of 37 at 2.6 eV. For light polarised along b, the ε₂ of the transitions between bands is already over 1 at 0.3 eV, the lowest energy that is looked at, so no onset is given. A clear window, in which it stays under 1 just above the plasmon, is looked for only where the plasmon lies under 5 eV.", "At 633 nm, depending on the polarisation, it reflects 55% along a, 55% along b and 59% along c, a contrast of 4 points.", "The absorption of a small sphere of it in water has no strong, clear peak between 0.5 and 5 eV, but rises to 35 μm² per μm³ by 5 eV. The sphere's plasmon needs ε₁ near −3.5 and a small ε₂.", "From 0.57 eV to 1.27 eV, ε₁ is negative for one polarisation and positive for another, and that is the widest of several such stretches. But to count as hyperbolic it has to be larger in size than ε₂ in both, and no such range is 0.05 eV wide. Within that stretch it comes nearest at 1.12 eV, where ε is −6.7 + 43i along a, 14 + 27i along b and 18 + 26i along c."]}, "run_times": {"this_property": ["r²SCAN single point with independent-particle optics (8 atoms, 504 k-points, 252-point k-mesh for the optics, 142 bands, k·p interpolation between the k-points): 2.3 min on 4 vCPUs (AMD EPYC)."]}}